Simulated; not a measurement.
{"formula": "Rh2Pd3Pt3", "space_group": "Pmmm", "property": "plasma frequency and Fermi velocity", "method": {"name": "r²SCAN", "program": "The DFT code and BoltzTraP2 26.3.1", "known_error": "In our tests on 28 metals, its plasma frequencies missed the measured ones by 13% in the median and were mostly too high, most of all in the magnets Fe and FeSn, at 1.7 and 2.6 times the measured."}, "notes": ["These are the figures of the magnetic order that is given, and can change much with that order.", "The remaining notes are on the crystal's structure and ground state.", "The magnetic orders were compared without spin–orbit coupling, which is strong on Rh, and can change which is lowest.", "r²SCAN can give a metal moments that are too large, or that the real one lacks, and can choose the wrong order."], "caution": "Some of these results are doubtful; see the notes after them.", "structure": {"cell": {"a": 3.915, "b": 3.899, "c": 7.774}, "sites": [["Rh", "2q", 0, 0, 0.2501], ["Pd", "1b", 0.5, 0, 0], ["Pd", "2t", 0.5, 0.5, 0.2492], ["Pt", "1d", 0.5, 0, 0.5], ["Pt", "1e", 0, 0.5, 0], ["Pt", "1g", 0, 0.5, 0.5]], "relaxed_in": "r²SCAN", "starting_structure": "a calculated one from the Alexandria database"}, "values": {"plasma_frequency_eV": null, "rms_fermi_velocity_1e5_m_per_s": null, "resistivity_times_mean_free_path_1e-16_ohm_m2": null, "spin_polarisation_of_current_percent": null}, "ground_state": {"method": "r²SCAN", "program": "dft", "energy_above_hull_meV_per_atom": 49, "magnetic_order": "ferromagnetic"}, "notes_on_the_results": {"notes": ["The sums over the Fermi surface are at 300 K, without spin–orbit coupling. The plasma frequency is Drude's, unscreened. All electrons are taken to have one mean free path λ, which isn't calculated. Correlations that make electrons heavier are left out. The figures below failed a check, so they are only a guide, and aren't given as values.", "The plasma frequency is 6.30 eV along b, 6.22 along a and 5.83 along c, with a root mean square of 6.12. The root-mean-square velocity is 3.93 × 10⁵ m/s.", "The resistivity times λ is 5.84 × 10⁻¹⁶ Ω m² along a, 5.97 along b and 6.58 along c, with a harmonic mean of 6.11.", "The mean plasma frequency is 4.19 eV for the majority spin and 4.46 eV for the minority spin, which add in squares. In these sums the two spins have 0.52 and 0.86 states per eV and atom, with root-mean-square velocities of 4.38 and 3.62 × 10⁵ m/s. With one relaxation time, the current's spin polarisation is 6%, in favour of the minority spin.", "These figures fail our check of the slopes at some points, where the interpolated ones are about 7% too shallow."]}, "run_times": {"this_property": ["r²SCAN single point with band energies, 57 runs (8 atoms, 800 k-points, spin-polarised): from 22 s (bands at 392 k-points) to 72 s (bands at 446 k-points) on 16 vCPUs, summing to 36 min.", "BoltzTraP2, band interpolation and Boltzmann transport, 4 runs (8 atoms): from 17 s (24 bands, 117 irreducible k-points) to 42 s (25 bands, 1,956 irreducible k-points) on 4 vCPUs (Intel Xeon), summing to 1.7 min.", "BoltzTraP2, band interpolation and Boltzmann transport, 2 runs (8 atoms, 25 bands): 2.4 min (5,355 irreducible k-points) and 20 min (14,712 irreducible k-points) on 32 vCPUs (AMD EPYC).", "Together these used 22 vCPU-hours."]}}